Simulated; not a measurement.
{"material": "amorphous SiO₂/largely crystalline HfO₂ with an oxide layer of 75% In and 25% La", "family": "dipole layers between amorphous silica and largely crystalline hafnia", "design": {"dopant": "La", "codopant": "In", "share": 75}, "added_cations_1e14_per_cm2": {"In": 5.44, "La": 1.81}, "method": "Learned potentials made this structure. NEP89 quenched the two films, and PET-MAD relaxed them, and then, with every mass set to 25 u, melted the middle of the stack at 5000 K, held it at 3200 K for 4.5 ps, cooled it to 1400 K in 9 ps and then to 100 K, and relaxed it. r²SCAN at 500 eV (PAW, Γ point, dipole correction) then relaxed it for up to 12 steps, towards 0.12 eV/Å. Atoms tagged 0 stayed where the potentials put them, and those tagged 2 moved as one body. The undoped stacks' and crystalline oxides' values were calculated beforehand in the DFT code, with the same PAW files. A threshold shift is the vacuum step of a blank, which is the same stack with a layer of HfO₂, less this stack's.", "check_against_measurements": "This method missed its check: for six elements, differences between mean shifts were 0.32 V off, where 0.25 was allowed and predicting no change gives 0.44. That supports a large change's direction, and not its size. The other quantities are unchecked. No measured shift was compared for In.", "limits": "There is no silicon channel, gate metal or fixed charge, and the layer was put at the interface by hand. The potentials have no explicit long-range electrostatics. PET-MAD's energies favour large dipoles more than r²SCAN's do, so it probably exaggerates differences between layers. The slab's free faces can set its gap. The melt's height is fixed by an assumed volume for each oxide, which the added thickness mostly repeats.", "note": "This is one small glass. Its step scatters from glass to glass by 0.6 to 1.2 V, depending on the layer, so only the mean of many is a prediction. A state's shares are as the DFT code divides it among the atoms, and another division would give other shares.", "zero_of_the_shifts": "The blank only adds HfO₂ to HfO₂, which should shift nothing, yet its vacuum step lies 0.26 ± 0.05 V from that of the stack with no layer, for an unknown cause. So the zero of these shifts is unsure by about that much, and those from the blank were mostly more negative than the measured ones. This layer's mean shift is negative from the blank and positive from the stack with no layer, so the calculation doesn't show which way it moves a threshold.", "threshold_shift_of_all_cells_V": {"mean": -0.252, "standard_error": 0.069, "cells": 127, "mean_from_the_stack_with_no_layer": 0.016}, "r2SCAN": {"vacuum_step_hafnia_less_silica_eV": -1.49, "slab_gap_eV": 3.205, "highest_filled_state_shares": {"O": 0.95, "Si": 0.0, "Hf": 0.04, "In": 0.0, "La": 0.0}, "lowest_empty_state_shares": {"O": 0.55, "Si": 0.03, "Hf": 0.04, "In": 0.34, "La": 0.03}, "threshold_shift_V": -0.406, "largest_force_left_eV_per_angstrom": 0.113, "dopants": {"In": {"effective_coordination_number": 4.13, "oxygen_bond_angstrom": 2.077, "share_of_its_oxygens_on_Si": 0.42, "share_of_its_oxygens_on_Hf": 0.58}, "La": {"effective_coordination_number": 4.88, "oxygen_bond_angstrom": 2.397, "share_of_its_oxygens_on_Si": 0.3, "share_of_its_oxygens_on_Hf": 0.7}}, "Si_O_Si_bridges": 42, "oxygens_on_one_Si": 12, "O_O_bonds": 0}, "structure_from_the_learned_potentials": {"cell_angstrom": [10.5, 10.5, 29.0], "elements": "O O O O Si Si O Si Si Si Si O O Si O O O O Si O O O Si O O O Si Si O Si Si Si Si O O O O Si O O O Si O Si O O O O Si O O O O O O Si Si O Si O O O O O Si O O O O Si O O Hf O O O O O O O O O O O O O O Hf O Hf O Hf O O Hf O O O O O Hf Hf O Hf O O O O O Hf O Hf Hf Hf O Hf O Hf O Hf O O O O O O Hf Hf Hf O Hf O O O Hf Hf Hf O O O O Hf Hf O In O O In In O O O In O La O In O In O O O La O", "tags": "11100110101111110100100100100100010101110111101110000011010011101010010111211112112221122211221212112121222222211222121212121112221211212112111211111111111111111111", "positions_angstrom": [[2.789, 3.57, 13.695], [10.327, 5.53, 13.556], [2.882, 1.126, 14.184], [1.158, 9.436, 7.227], [10.282, 9.322, 8.033], [7.697, 8.489, 12.376], [5.711, 9.854, 9.466], [3.871, 9.848, 6.541], [3.445, 2.562, 14.868], [7.702, 5.45, 6.492], [4.279, 0.082, 9.314], [4.37, 4.872, 11.961], [0.469, 6.737, 9.385], [0.888, 6.045, 12.422], [5.809, 2.844, 11.045], [4.377, 5.435, 14.593], [6.388, 6.367, 6.293], [2.752, 2.868, 16.277], [8.786, 3.986, 8.885], [4.925, 8.612, 6.371], [10.346, 4.244, 9.068], [4.45, 1.598, 8.862], [5.206, 7.167, 7.054], [9.379, 1.231, 14.03], [5.641, 7.363, 8.619], [8.546, 9.056, 5.453], [8.968, 6.343, 14.06], [4.771, 2.083, 7.349], [7.656, 3.997, 5.758], [0.976, 5.225, 9.571], [1.164, 9.407, 5.615], [3.706, 4.853, 7.949], [9.131, 0.048, 5.856], [4.62, 4.565, 9.32], [3.899, 6.18, 7.014], [8.121, 3.756, 10.313], [9.299, 10.493, 7.486], [7.371, 2.963, 11.525], [0.336, 0.942, 11.871], [5.95, 0.949, 18.132], [9.624, 7.906, 7.572], [0.68, 7.992, 10.359], [4.679, 8.091, 11.076], [9.333, 0.735, 12.477], [7.224, 8.22, 10.814], [0.422, 7.996, 5.207], [3.494, 10.478, 10.764], [7.453, 3.754, 12.908], [4.474, 3.745, 10.753], [3.931, 3.467, 7.117], [6.352, 2.299, 7.217], [4.395, 0.877, 6.306], [0.125, 0.099, 5.149], [2.744, 9.601, 5.356], [2.329, 6.157, 13.15], [3.332, 8.919, 11.4], [9.46, 7.758, 5.937], [0.309, 7.471, 11.865], [7.792, 2.586, 6.563], [8.871, 6.288, 5.716], [3.14, 2.839, 10.875], [8.155, 1.532, 11.657], [8.178, 6.971, 12.815], [8.246, 1.367, 5.574], [5.859, 8.301, 9.957], [8.867, 2.793, 7.774], [2.257, 8.255, 10.416], [2.251, 5.004, 8.648], [7.91, 5.144, 8.098], [3.498, 5.024, 13.304], [3.472, 9.816, 8.129], [10.446, 9.257, 9.652], [1.928, 2.481, 18.091], [1.337, 9.392, 16.276], [1.488, 9.543, 23.848], [5.818, 6.03, 19.922], [3.526, 7.729, 18.179], [8.778, 4.356, 18.102], [3.27, 6.022, 20.234], [6.731, 6.045, 23.851], [3.161, 9.45, 20.175], [3.745, 4.993, 17.916], [1.803, 7.793, 22.031], [9.546, 9.548, 23.798], [9.542, 6.052, 23.805], [9.42, 7.664, 14.927], [8.44, 2.669, 20.14], [5.583, 0.795, 23.419], [4.333, 4.302, 21.838], [8.175, 6.048, 22.329], [3.027, 0.695, 18.169], [4.79, 7.826, 19.803], [4.333, 0.795, 21.833], [7.059, 4.297, 22.035], [7.273, 6.056, 18.352], [7.058, 0.796, 22.035], [0.966, 7.664, 18.381], [4.289, 6.055, 23.796], [8.452, 6.101, 20.145], [5.768, 2.586, 19.968], [5.587, 4.297, 23.422], [4.555, 0.963, 19.667], [7.057, 7.797, 22.037], [4.732, 4.344, 19.661], [1.806, 0.795, 22.031], [9.585, 0.797, 21.845], [9.545, 2.546, 23.8], [6.732, 9.547, 23.851], [1.804, 4.299, 22.025], [2.921, 9.544, 22.315], [4.29, 9.548, 23.788], [2.155, 9.38, 18.44], [4.048, 6.374, 16.329], [0.34, 0.795, 23.426], [9.584, 4.299, 21.846], [5.583, 7.796, 23.423], [0.574, 2.496, 19.723], [0.341, 4.296, 23.426], [6.404, 7.914, 18.516], [0.338, 7.794, 23.429], [0.46, 9.702, 19.424], [1.487, 6.042, 23.849], [8.439, 9.36, 20.112], [1.488, 2.549, 23.842], [7.905, 2.638, 16.277], [0.947, 4.349, 18.067], [7.282, 2.575, 18.391], [2.924, 6.047, 22.318], [8.173, 9.547, 22.327], [4.29, 2.548, 23.787], [9.957, 4.228, 19.748], [6.732, 2.546, 23.846], [8.537, 0.797, 18.198], [3.232, 2.719, 19.855], [8.175, 2.546, 22.325], [9.828, 7.714, 19.712], [2.922, 2.548, 22.313], [6.224, 4.274, 18.141], [4.252, 8.314, 15.571], [9.586, 7.794, 21.845], [0.51, 5.953, 20.06], [2.043, 5.976, 18.629], [7.119, 9.788, 18.541], [4.332, 7.795, 21.835], [0.247, 7.494, 16.421], [2.806, 9.16, 12.865], [9.003, 7.298, 17.878], [6.778, 3.647, 14.802], [2.858, 9.61, 14.828], [0.336, 1.826, 17.018], [1.964, 6.3, 16.384], [7.438, 9.537, 16.519], [9.831, 0.858, 19.798], [5.627, 9.73, 19.986], [9.975, 3.786, 16.093], [6.113, 6.451, 16.488], [2.234, 1.555, 12.114], [6.55, 8.874, 13.449], [6.383, 8.238, 15.372], [8.268, 5.267, 15.059], [8.866, 9.639, 12.403], [5.038, 2.601, 14.878], [9.381, 0.224, 15.991], [1.128, 5.015, 11.191]]}, "structure_after_r2SCAN": {"cell_angstrom": [10.5, 10.5, 29.0], "elements": "O O O O Si Si O Si Si Si Si O O Si O O O O Si O O O Si O O O Si Si O Si Si Si Si O O O O Si O O O Si O Si O O O O Si O O O O O O Si Si O Si O O O O O Si O O O O Si O O Hf O O O O O O O O O O O O O O Hf O Hf O Hf O O Hf O O O O O Hf Hf O Hf O O O O O Hf O Hf Hf Hf O Hf O Hf O Hf O O O O O O Hf Hf Hf O Hf O O O Hf Hf Hf O O O O Hf Hf O In O O In In O O O In O La O In O In O O O La O", "tags": "11100110101111110100100100100100010101110111101110000011010011101010010111211112112221122211221212112121222222211222121212121112221211212112111211111111111111111111", "positions_angstrom": [[2.924, 3.698, 13.547], [10.487, 5.638, 13.561], [2.972, 1.242, 14.011], [1.158, 9.436, 7.227], [10.282, 9.322, 8.033], [7.841, 8.52, 12.203], [5.748, 9.868, 9.41], [3.871, 9.848, 6.541], [3.536, 2.671, 14.701], [7.702, 5.45, 6.492], [4.312, 0.079, 9.283], [4.537, 4.939, 11.838], [0.492, 6.75, 9.37], [1.025, 6.112, 12.381], [5.841, 2.806, 10.997], [4.581, 5.528, 14.439], [6.388, 6.367, 6.293], [2.795, 3.028, 16.07], [8.786, 3.986, 8.885], [4.925, 8.612, 6.371], [10.345, 4.254, 9.07], [4.45, 1.598, 8.862], [5.206, 7.167, 7.054], [9.562, 1.268, 13.795], [5.641, 7.363, 8.619], [8.546, 9.056, 5.453], [9.076, 6.456, 13.933], [4.771, 2.083, 7.349], [7.656, 3.997, 5.758], [0.977, 5.233, 9.564], [1.164, 9.407, 5.615], [3.706, 4.853, 7.949], [9.131, 0.048, 5.856], [4.692, 4.587, 9.254], [3.899, 6.18, 7.014], [8.117, 3.789, 10.303], [9.299, 10.493, 7.486], [7.403, 2.927, 11.476], [0.42, 0.983, 11.594], [6.07, 1.13, 17.913], [9.624, 7.906, 7.572], [0.764, 8.014, 10.311], [4.76, 8.142, 11.078], [9.448, 0.749, 12.258], [7.321, 8.235, 10.669], [0.422, 7.996, 5.207], [3.544, 10.495, 10.74], [7.524, 3.684, 12.868], [4.558, 3.766, 10.679], [3.931, 3.467, 7.117], [6.352, 2.299, 7.217], [4.395, 0.877, 6.306], [0.125, 0.099, 5.149], [2.744, 9.601, 5.356], [2.503, 6.25, 13.016], [3.379, 8.927, 11.355], [9.46, 7.758, 5.937], [0.439, 7.53, 11.837], [7.792, 2.586, 6.563], [8.871, 6.288, 5.716], [3.18, 2.938, 10.79], [8.204, 1.504, 11.506], [8.321, 6.996, 12.632], [8.246, 1.367, 5.574], [5.905, 8.322, 9.916], [8.867, 2.793, 7.774], [2.351, 8.253, 10.324], [2.251, 5.004, 8.648], [7.91, 5.144, 8.098], [3.668, 5.119, 13.172], [3.472, 9.816, 8.129], [10.495, 9.27, 9.639], [2.05, 2.662, 17.913], [1.432, 9.58, 16.102], [1.633, 9.741, 23.622], [5.962, 6.206, 19.692], [3.659, 7.912, 17.953], [8.907, 4.547, 17.878], [3.416, 6.221, 20.008], [6.876, 6.242, 23.624], [3.305, 9.637, 19.951], [3.87, 5.17, 17.698], [1.948, 7.99, 21.805], [9.691, 9.745, 23.572], [9.687, 6.25, 23.579], [9.484, 7.807, 14.761], [8.577, 2.88, 19.919], [5.728, 0.993, 23.193], [4.478, 4.5, 21.612], [8.32, 6.246, 22.102], [3.145, 0.878, 17.956], [4.926, 8.008, 19.581], [4.478, 0.993, 21.606], [7.203, 4.495, 21.809], [7.405, 6.232, 18.127], [7.202, 0.994, 21.808], [1.102, 7.848, 18.166], [4.434, 6.253, 23.57], [8.596, 6.285, 19.92], [5.905, 2.766, 19.752], [5.732, 4.494, 23.196], [4.688, 1.142, 19.443], [7.202, 7.994, 21.811], [4.873, 4.526, 19.437], [1.951, 0.993, 21.804], [9.73, 0.994, 21.618], [9.69, 2.744, 23.573], [6.876, 9.744, 23.624], [1.948, 4.496, 21.799], [3.066, 9.742, 22.088], [4.435, 9.745, 23.561], [2.284, 9.56, 18.233], [4.182, 6.549, 16.133], [0.485, 0.992, 23.199], [9.729, 4.496, 21.619], [5.727, 7.994, 23.197], [0.712, 2.705, 19.546], [0.486, 4.493, 23.2], [6.533, 8.096, 18.302], [0.483, 7.991, 23.203], [0.603, 9.881, 19.23], [1.632, 6.239, 23.623], [8.579, 9.536, 19.893], [1.632, 2.746, 23.616], [8.048, 2.762, 16.09], [1.076, 4.536, 17.855], [7.415, 2.751, 18.18], [3.068, 6.244, 22.091], [8.318, 9.744, 22.1], [4.435, 2.745, 23.56], [10.084, 4.439, 19.529], [6.876, 2.744, 23.62], [8.655, 0.97, 18.024], [3.37, 2.909, 19.645], [8.32, 2.744, 22.099], [9.963, 7.902, 19.497], [3.067, 2.746, 22.086], [6.35, 4.442, 17.901], [4.426, 8.483, 15.378], [9.73, 7.991, 21.618], [0.656, 6.15, 19.85], [2.173, 6.162, 18.419], [7.239, 9.969, 18.339], [4.477, 7.992, 21.608], [0.385, 7.671, 16.198], [2.783, 9.176, 12.791], [9.143, 7.479, 17.659], [6.803, 3.816, 14.737], [2.988, 9.754, 14.702], [0.432, 2.001, 16.879], [2.099, 6.488, 16.159], [7.555, 9.731, 16.32], [9.989, 1.054, 19.578], [5.765, 9.918, 19.78], [10.122, 3.947, 15.88], [6.246, 6.606, 16.301], [2.303, 1.566, 11.934], [6.71, 8.946, 13.267], [6.562, 8.374, 15.196], [8.34, 5.396, 14.909], [9.027, 9.645, 12.201], [5.126, 2.655, 14.78], [9.505, 0.397, 15.806], [1.152, 5.034, 11.182]]}, "run_times": ["melt and quench of 2 cells with the learned potential PET-MAD, 64 runs (164 atoms): 2,007 to 5,425 s each on 4 vCPUs (AMD EPYC, Intel Xeon).", "r²SCAN relaxation, 127 runs (164 atoms): 134 to 1,088 s each on 16 vCPUs (AMD EPYC, Intel Xeon).", "HSE06 single point, 4 runs (164 atoms): 428 to 749 s each on 16 vCPUs (AMD EPYC)."]}